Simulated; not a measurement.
{"title": "an adsorbed IrBr taking Br from the terrace, and leaving as IrBr₂, on Ir(111) with 4 Br on the cell's terrace", "sort": "a metal adatom's uptake of a ligand, and its desorption", "process": "chemical etching, by neutral molecules or atoms in a vacuum, with no ions, light or solvent", "equation": "*IrBr + *Br → IrBr₂(g)", "notation": "A star marks an atom or group that is bound to the metal, and (g) one molecule in the gas. The adatom is written with every ligand that touches it, whether or not that also touches the terrace.", "surface": "Ir(111), with one Ir adatom as *IrBr, and 4 further Br on the terrace in each cell (3.9 per nm²). A learned potential relaxed 240 arrangements, and DFT 3 of the lowest that have just those ligands on the adatom, a further Br near it and a whole terrace. The lowest that kept those ligands and the terrace in DFT began the search for paths. But the energies count from a form that r²SCAN+rVV10 puts about 0.08 eV lower. It came from a later check, which compared the minima that DFT had already met with any new ones that a learned potential proposed and DFT relaxed, with the further Br at any distance. Another may be lower still.", "series": [{"series": "A metal's adatom takes a ligand from the terrace and desorbs (the element that it takes: Br; the atoms of that element that it already has: 1; its other ligands, which are O atoms: 0; the atoms of that element on the cell's terrace: 4)", "what_changes": "the metal and its face", "here": "Ir on Ir(111)"}, {"series": "A metal's adatom takes a ligand from the terrace and desorbs (the metal and its face: Ir on Ir(111); the atoms of that element that it already has: 1; its other ligands, which are O atoms: 0; the atoms of that element on the cell's terrace: 4)", "what_changes": "the element that it takes", "here": "Br"}, {"series": "A metal's adatom takes a ligand from the terrace and desorbs (the metal and its face: Ir on Ir(111); the element that it takes: Br; its other ligands, which are O atoms: 0; the atoms of that element on the cell's terrace: 4)", "what_changes": "the atoms of that element that it already has", "here": 1}, {"series": "A metal's adatom takes a ligand from the terrace and desorbs (the metal and its face: Ir on Ir(111); the element that it takes: Br; the atoms of that element that it already has: 1; its other ligands, which are O atoms: 0)", "what_changes": "the atoms of that element on the cell's terrace", "here": 4}], "method": {"slab": "The slab was cut from the bulk crystal, with 4 atomic layers. The lowest 2 are held at the bulk's places. For this record DFT relaxed all but the 32 held atoms of the slab's 70 (Ir₆₅Br₅), in a periodic cell of 10.84 by 10.84 Å at 120° (1.02 nm²) that is 22.5 Å high.", "dft": "Plane-wave PAW DFT, with a cutoff of 570 eV (around which the plane waves fade out), a 3×3 mesh of k-points shifted from Γ by 0.5 and 0.5 of a step, Gaussian smearing of 0.2 eV and a dipole correction. Each gas is one molecule in a box, at the same cutoff. Structures were converged on r²SCAN+rVV10's own forces, to 0.03 eV/Å unless a doubt says otherwise, by our optimiser, in which a learned potential only chooses the next point. Each energy is then a single point with a search for lower electronic states, magnetic ones included. The values in rev-vdW-DF2 and RPBE are such single points on r²SCAN+rVV10's structures, and not those methods' own minima or saddles. RPBE has no dispersion term, so can put a state that dispersion binds, as it does a large adsorbed molecule, far too high.", "search": "Paths were searched with the potential PET-MAD (PET-MAD-S 1.6, learned from r²SCAN without spin), with D3(BJ) added. From 6 choices of reacting atoms it relaxed 390 poses with the bonds half made, tried to climb from 27 of them to saddles, and drove the bonds from 40 other starts, and found 44 paths, repeats included. The choices were of these sorts: with Br pulled along the terrace; with Br pulled off the terrace. 6 of the lowest paths were then tried in DFT. Each saddle has a negative curvature in DFT, and was followed down on both sides. A lower path, or another reaction altogether, may exist. Beside those counts, a second search from 55 new starts, with another learned potential, offered DFT one further path. The path from those searches leaves out a move of over 1 Å on the terrace. So a learned potential tried 249 hops, turns and uptakes, in search of a whole route, with any minima that the terrace's symmetry or an exchange of like atoms relates taken as one. DFT sized 1 route, by a few steps of relaxation at new minima, and across the proposed modes of new saddles. The record gives the best that DFT then followed, with each saddle converged and followed down on both sides. ", "zero_point_terms": "They are harmonic, from the vibrations of 9 atoms at and around the reacting bonds, with all the others held.", "warnings": "The optimiser's points go through the program's interface for dynamics, which can warn of a trajectory's energy whenever the search jumps to an unrelated structure. A real change of electronic state at a given structure shows against its single point, and is then listed as a doubt."}, "known_errors": ["This sort of step hasn't been checked against measurements. In a related check of 14 measured bonds of H, O, Cl and I atoms to metals, r²SCAN+rVV10 overbound by a mean 12% (28% in the four with a halogen), where RPBE erred by 5%.", "In 25 such steps whose site and path were searched again, from other seeds and harder, the barrier moved by a mean 0.09 eV (16%). It fell by 0.1 to 0.2 eV in four, and rose by 0.1 to 0.5 eV in six. ", "Energies are electronic ones, extrapolated to no smearing, with no zero-point, thermal or entropy terms and no spin–orbit coupling. They hold for this slab and coverage, and the slab's size wasn't varied for this case.", "The adatom stands for one that a step edge, an ion or earlier etching has supplied, and the cost of making it isn't included. Real metals often etch through a thicker reacted layer, or as dimers and trimers, which weren't calculated.", "In tests on other adsorbates, a slab of six planes bound them more strongly than this one, by a mean 0.11 eV in r²SCAN+rVV10 (5% for CO)."], "doubts": ["The leaving molecule has an open shell, for which semilocal DFT without spin–orbit coupling is less sure. That bears only on the energies to the gas."], "reacting_bonds": {"mechanism_searched": "The adatom binds one more Br, which may also stay bound to the terrace. The path ends at the adsorbed IrBr₂, if that has a minimum, and the desorption is then given only as an energy.", "bonds_to_form": ["Ir65–Br68"], "bonds_free_to_break_or_stay": ["Ir51–Br68", "Ir62–Br68"]}, "outcome": "One saddle was found on the path. The step's largest rise is from the path's end to the products apart. The barrier's saddle is that of the approach across the terrace, with the new bond's atoms still 3.8 Å apart. At the path's end the new ligand is on 1 terrace atom.", "values": [{"quantity": "barrier", "definition": "The energy of the saddle less that of the surface before the step.", "eV": {"r²SCAN+rVV10": 0.1, "rev-vdW-DF2": 0.08, "RPBE": 0.05}, "agreement": "The slab's 2 methods with dispersion span 0.02 eV.", "zero_point_term_to_add_eV": {"r²SCAN+rVV10": 0.0}}, {"quantity": "reverse barrier", "definition": "The energy of the saddle less that of the path's end.", "eV": {"r²SCAN+rVV10": 0.14, "rev-vdW-DF2": 0.15, "RPBE": 0.14}, "agreement": "The slab's 2 methods with dispersion span 0.01 eV, or 7% of r²SCAN+rVV10's value.", "zero_point_term_to_add_eV": {"r²SCAN+rVV10": 0.0}}, {"quantity": "largest rise", "definition": "Each method's own largest rise from one state to a later one, between the reactants and the products, among the states that it calculated. In r²SCAN+rVV10 it's from the path's end to the products apart.", "eV": {"r²SCAN+rVV10": 4.74, "rev-vdW-DF2": 4.72, "RPBE": 3.14}, "agreement": "The slab's 2 methods with dispersion span 0.02 eV, or 0% of r²SCAN+rVV10's value.", "zero_point_term_to_add_eV": {"r²SCAN+rVV10": -0.02}}, {"quantity": "reaction energy", "definition": "The energy of the products apart less that of the surface before the step. It's negative where the step releases energy. The surface after is the lowest of 3 relaxed forms.", "eV": {"r²SCAN+rVV10": 4.69, "rev-vdW-DF2": 4.66, "RPBE": 3.05}, "agreement": "The slab's 2 methods with dispersion agree on the sign, and span 0.03 eV, or 1% of r²SCAN+rVV10's value. RPBE, without dispersion, has the same sign as r²SCAN+rVV10.", "zero_point_term_to_add_eV": {"r²SCAN+rVV10": -0.02}}, {"quantity": "reaction energy before anything leaves", "definition": "The energy of the path's end less that of the surface before the step. The path's end may not be the adsorbed product's lowest form.", "eV": {"r²SCAN+rVV10": -0.04, "rev-vdW-DF2": -0.06, "RPBE": -0.09}, "agreement": "The slab's 2 methods with dispersion agree on the sign, and span 0.02 eV. RPBE, without dispersion, has the same sign as r²SCAN+rVV10.", "zero_point_term_to_add_eV": {"r²SCAN+rVV10": 0.0}}, {"quantity": "desorption energy of what leaves", "definition": "The energy of the products apart less that of the path's end. It includes the surface's relaxation afterwards, and no barrier to it was searched for. The path's end may not be the adsorbed product's lowest form.", "eV": {"r²SCAN+rVV10": 4.74, "rev-vdW-DF2": 4.72, "RPBE": 3.14}, "agreement": "The slab's 2 methods with dispersion agree on the sign, and span 0.02 eV, or 0% of r²SCAN+rVV10's value. RPBE, without dispersion, has the same sign as r²SCAN+rVV10.", "zero_point_term_to_add_eV": {"r²SCAN+rVV10": -0.02}}], "rate_constants": {"about": "log₁₀ of rates in s⁻¹ over one saddle at one site, by harmonic transition-state theory. Each takes its method's energies, and r²SCAN+rVV10's quantum vibrations of the atoms that the zero-point terms cover, with those under 50 cm⁻¹ raised to that. The spread is that of the methods with dispersion. It isn't the whole error, since tunnelling, other paths, anharmonic motion and the other atoms' entropy are left out. None is given where a barrier is too low for the theory, or from a molecule that the method binds by under 3kT. They haven't been checked against measurements, and aren't rates of growth or etching.", "tables": [{"of": "From the surface before the step over the saddle. The products lie above this saddle, so the whole step can be far slower.", "rates": [{"celsius": 25, "log10_per_second": {"r²SCAN+rVV10": 10.7, "rev-vdW-DF2": 11.0, "RPBE": 11.5}, "spread_in_decades": 0.3}, {"celsius": 250, "log10_per_second": {"r²SCAN+rVV10": 11.5, "rev-vdW-DF2": 11.6, "RPBE": 11.9}, "spread_in_decades": 0.1}, {"celsius": 600, "log10_per_second": {"r²SCAN+rVV10": 11.8, "rev-vdW-DF2": 11.9, "RPBE": 12.1}, "spread_in_decades": 0.1}]}, {"of": "Backwards from the path's end over the saddle.", "rates": [{"celsius": 25, "log10_per_second": {"r²SCAN+rVV10": 9.9, "rev-vdW-DF2": 9.7, "RPBE": 9.8}, "spread_in_decades": 0.2}, {"celsius": 250, "log10_per_second": {"r²SCAN+rVV10": 10.9, "rev-vdW-DF2": 10.8, "RPBE": 10.8}, "spread_in_decades": 0.1}, {"celsius": 600, "log10_per_second": {"r²SCAN+rVV10": 11.4, "rev-vdW-DF2": 11.4, "RPBE": 11.4}, "spread_in_decades": 0.0}]}]}, "notes": ["In the surface after the step the other adsorbed Br atoms are in the lowest arrangement that was relaxed for this record, so the energies to the gas include their rearranging.", "A separate search found no form of the adsorbed product that lies more than 0.05 eV below the path's end in r²SCAN+rVV10.", "In rev-vdW-DF2 the atoms' moments differ much from r²SCAN+rVV10's in the surface after the step.", "In RPBE the atoms' moments differ much from r²SCAN+rVV10's in the surface after the step."], "states": {"about": "All of these are r²SCAN+rVV10's, unless a key names another method. An atom's number is its place in the cell, and a bonded neighbour is any atom within about 1.3 times the sum of the covalent radii, which at a saddle can be a mere contact. Energies count from the surface before the step, with any arriving gas far away. An imaginary wavenumber is from DFT's curvature along a direction that the optimiser's model gave, so its size is a lower limit. Atoms' moments are Hirshfeld's. Where a molecule has no bound empty level, its LUMO is a state of its box. A d band's centre is taken from 10 eV below the Fermi level to 5 eV above. The dipole is the whole cell's, and is positive where its positive end is on top.", "in_order": [{"state": "the surface before the step", "is": "a minimum", "energy_eV": 0.0, "lengths_Å": {"Ir65–Br68": 4.39, "Ir51–Br68": 2.58, "Ir62–Br68": 2.6}, "bonded_neighbours_Å": {"Ir51": "Br68 2.58, 9 Ir at 2.68 to 2.74", "Ir62": "Br68 2.60, 9 Ir at 2.68 to 2.75", "Ir65": "Br66 2.34, Ir52 2.45, Ir53 2.46, Ir56 2.46", "Br68": "Ir51 2.58, Ir62 2.60"}, "bader_charges_e": {"Ir51": 0.05, "Ir62": 0.04, "Ir65": 0.15, "Br68": -0.27}, "work_function_eV": 5.15, "d_band_centres_from_the_fermi_level_eV": {"Ir51": -2.62, "Ir62": -2.6, "Ir65": -2.19}, "dipole_e_Å": 0.28}, {"state": "the path's start", "is": "a minimum", "energy_eV": 0.0, "lengths_Å": {"Ir65–Br68": 4.39, "Ir51–Br68": 2.58, "Ir62–Br68": 2.6}}, {"state": "the saddle", "is": "a saddle", "energy_eV": 0.1, "lengths_Å": {"Ir65–Br68": 3.84, "Ir51–Br68": 2.48, "Ir62–Br68": 3.14}, "angles_deg": {"Ir51–Br68–Ir65": 67, "Ir62–Br68–Ir65": 117}, "imaginary_wavenumber_per_cm": 46, "bonded_neighbours_Å": {"Ir51": "Br68 2.48, 9 Ir at 2.67 to 2.74", "Ir62": "9 Ir at 2.67 to 2.73", "Ir65": "Br66 2.33, Ir53 2.45, Ir52 2.46, Ir56 2.46", "Br68": "Ir51 2.48"}, "bader_charges_e": {"Ir51": 0.08, "Ir62": 0.0, "Ir65": 0.16, "Br68": -0.33}, "work_function_eV": 5.25, "dipole_e_Å": 0.22}, {"state": "the path's end", "is": "a minimum", "energy_eV": -0.04, "lengths_Å": {"Ir65–Br68": 2.77, "Ir51–Br68": 2.51, "Ir62–Br68": 3.99}, "bonded_neighbours_Å": {"Ir51": "Br68 2.51, 9 Ir at 2.67 to 2.74", "Ir62": "9 Ir at 2.64 to 2.72", "Ir65": "Br66 2.37, Br68 2.77, Ir56 2.45, Ir52 2.46, Ir53 2.48", "Br68": "Ir51 2.51, Ir65 2.77"}, "bader_charges_e": {"Ir51": 0.08, "Ir62": -0.04, "Ir65": 0.24, "Br68": -0.29}, "work_function_eV": 5.35, "dipole_e_Å": 0.17}, {"state": "the surface after the step", "is": "a minimum", "bonded_neighbours_Å": {"Ir51": "Br67 2.63, 9 Ir at 2.63 to 2.78", "Ir62": "9 Ir at 2.67 to 2.72"}, "bader_charges_e": {"Ir51": 0.01, "Ir62": -0.07}, "moments_muB": {"cell": 1.58, "Ir51": 0.02, "Ir62": -0.01}, "work_function_eV": 4.87, "dipole_e_Å": 0.44}, {"state": "the leaving gas", "is": "a molecule of IrBr₂", "lengths_Å": {"Ir65–Br68": 2.31}, "bonded_neighbours_Å": {"Ir65": "Br68 2.31, Br66 2.31", "Br68": "Ir65 2.31"}, "bader_charges_e": {"Ir65": 0.55, "Br68": -0.28}, "moments_muB": {"molecule": 3.0, "Ir65": 2.26, "Br66": 0.37, "Br68": 0.37}, "homo_lumo_gap_eV": {"r²SCAN+rVV10": 1.25}}]}, "structures": {"about": "Positions in Å of the reacting groups and the atoms that hold them, with the vacuum along +z. The minima and saddles are r²SCAN+rVV10's. The slab is periodic in its plane, so two bonded atoms may be printed a cell apart.", "the path's start": "Ir51 2.73 1.54 12.61; Ir52 1.29 3.88 12.64; Ir53 2.72 6.31 12.62; Ir56 4.10 3.87 12.62; Ir62 1.37 -0.77 12.59; Ir65 2.70 4.69 14.47; Br66 2.73 4.70 16.81; Br68 2.09 0.37 14.82", "the saddle": "Ir51 2.71 1.54 12.61; Ir52 1.28 3.88 12.64; Ir53 2.72 6.32 12.63; Ir56 4.10 3.87 12.62; Ir62 1.36 -0.78 12.56; Ir65 2.70 4.70 14.47; Br66 2.73 4.87 16.80; Br68 2.38 0.92 15.00", "the path's end": "Ir51 2.71 1.55 12.65; Ir52 1.28 3.88 12.61; Ir53 2.72 6.30 12.66; Ir56 4.12 3.88 12.59; Ir62 1.36 -0.78 12.55; Ir65 2.72 4.61 14.47; Br66 2.76 5.28 16.74; Br68 2.74 1.92 15.14"}, "run_times": ["search for an adatom's site with the learned potential PET-MAD and D3(BJ), 2 runs (70 atoms): 318 to 351 s each on 16 vCPUs (Intel Xeon).", "r²SCAN+rVV10 relaxation, with the learned potential PET-MAD choosing the steps, 13 runs (67 to 70 atoms): 118 to 3,052 s each on 16 vCPUs (AMD EPYC, AMD EPYC 9755, Intel Xeon, Intel Xeon 6975P-C).", "r²SCAN+rVV10 single point, with a search for lower electronic states, 18 runs (67 to 70 atoms): 657 to 3,808 s each on 16 vCPUs (AMD EPYC, AMD EPYC 9755, Intel Xeon, Intel Xeon 6975P-C).", "r²SCAN+rVV10 relaxations of a molecule in the DFT code, from several shapes and spins (3 atoms): 2,172 s on 8 vCPUs (AMD EPYC).", "starts for a second search with the learned potential PET-MAD and D3(BJ), 2 runs (70 atoms): 176 to 190 s each on 8 vCPUs (AMD EPYC, Intel Xeon).", "searches for saddles and their ends with a learned potential, and not DFT, 7 runs (70 atoms): 14 to 70 s each on one shared H100.", "single points on a second search's paths with the learned potential PET-MAD and D3(BJ), 2 runs (70 atoms): 24 to 26 s each on 4 vCPUs (AMD EPYC, Intel Xeon).", "search for the step's paths with the learned potential PET-MAD and D3(BJ), 2 runs (70 atoms): 730 to 1,160 s each on 16 vCPUs (AMD EPYC).", "r²SCAN+rVV10 search for saddles and their ends in the DFT code, with the learned potential PET-MAD choosing the steps, 2 runs (70 atoms): 1,594 to 2,617 s each on 16 vCPUs (AMD EPYC, AMD EPYC 9755).", "relaxations with the learned potential PET-MAD and D3(BJ) (67 atoms): 232 s on 8 vCPUs (AMD EPYC).", "r²SCAN+rVV10 relaxation of a molecule in the DFT code, with the learned potential PET-MAD choosing the steps, 2 runs (3 atoms): 196 to 269 s each on 8 vCPUs (Intel Xeon).", "r²SCAN+rVV10 single point of a molecule in the DFT code, with a search for lower electronic states, 2 runs (3 atoms): 64 to 73 s each on 8 vCPUs (Intel Xeon).", "rev-vdW-DF2 single point of a molecule in the DFT code, with a search for lower electronic states (3 atoms): 97 s on 8 vCPUs (Intel Xeon).", "RPBE single point of a molecule in the DFT code, with a search for lower electronic states (3 atoms): 70 s on 8 vCPUs (Intel Xeon).", "rev-vdW-DF2 single point, with a search for lower electronic states, 2 runs (70 atoms): 427 to 662 s each on 16 vCPUs (AMD EPYC, AMD EPYC 9755).", "RPBE single point, with a search for lower electronic states, 2 runs (70 atoms): 312 to 624 s each on 16 vCPUs (AMD EPYC, AMD EPYC 9755).", "rev-vdW-DF2 single points on 3 structures in the DFT code, with a search for lower electronic states, 2 runs (70 atoms): 940 to 1,720 s each on 16 vCPUs (AMD EPYC, AMD EPYC 9755).", "RPBE single points on 3 structures in the DFT code, with a search for lower electronic states, 2 runs (70 atoms): 1,476 to 1,769 s each on 16 vCPUs (AMD EPYC 9755, Intel Xeon 6975P-C).", "r²SCAN+rVV10 force constants by finite differences in the DFT code, 7 runs (67 to 70 atoms): 1,991 to 3,943 s each on 16 vCPUs (AMD EPYC, AMD EPYC 9755, Intel Xeon).", "r²SCAN+rVV10 force constants by finite differences in the DFT code (3 atoms): 367 s on 8 vCPUs (Intel Xeon).", "relaxations with a learned potential, and not DFT (70 atoms): 1 s on one shared H100.", "r²SCAN+rVV10 rough relaxation of a proposed saddle across its mode in the DFT code, with the learned potential PET-MAD choosing the steps (70 atoms): 238 s on 16 vCPUs (Intel Xeon 6975P-C)."]}